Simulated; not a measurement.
{"formula": "Ca2ZnSi", "space_group": "P2_1/m", "property": "plasma frequency and Fermi velocity", "method": {"name": "r²SCAN", "program": "The DFT code and BoltzTraP2 26.3.1", "known_error": "In our tests on 28 metals, its plasma frequencies missed the measured ones by 13% in the median and were mostly too high, most of all in the magnets Fe and FeSn, at 1.7 and 2.6 times the measured."}, "notes": ["BoltzTraP2 interpolated the bands from 773 irreducible k-points. The sums over the Fermi surface are at 300 K, without spin–orbit coupling. The plasma frequency is Drude's, unscreened. All electrons are taken to have one mean free path λ, which isn't calculated. Correlations that make electrons heavier are left out."], "caution": "Some of these results are doubtful; see the notes after them.", "structure": {"cell": {"a": 6.077, "b": 4.239, "c": 8.151, "beta": 109.82}, "sites": [["Ca", "2e", 0.2032, 0.25, 0.4217], ["Ca", "2e", 0.218, 0.25, 0.933], ["Zn", "2e", 0.619, 0.25, 0.7757], ["Si", "2e", 0.6378, 0.25, 0.2861]], "relaxed_in": "r²SCAN", "starting_structure": "a calculated one from the Alexandria database"}, "values": {"plasma_frequency_eV": 0.91, "rms_fermi_velocity_1e5_m_per_s": 2.47, "resistivity_times_mean_free_path_1e-16_ohm_m2": 178, "lowest_plasma_frequency_eV": 0.54, "highest_plasma_frequency_eV": 1.16, "resistivity_times_mean_free_path_along_best_axis_1e-16_ohm_m2": 135, "resistivity_times_mean_free_path_along_worst_axis_1e-16_ohm_m2": 328}, "ground_state": {"method": "r²SCAN", "program": "dft", "energy_above_hull_meV_per_atom": 27, "magnetic_order": "none"}, "notes_on_the_results": {"notes": ["The plasma frequency is 1.16 eV at 2° from the normal to the ab plane, 0.93 at 2° from a and 0.54 along b, with a root mean square of 0.91. On their own k-mesh, these sums have 0.13 states per eV and atom at the Fermi level.", "The resistivity times λ is 135 × 10⁻¹⁶ Ω m² at 15° from [101], 156 at 3° from [10−1] and 328 along b, with a harmonic mean of 178.", "In this method it has few carriers, whose number rests on a slight overlap of the bands, so these figures are only rough.", "The remaining notes are on the crystal's structure and ground state.", "The ground state's bands, in r²SCAN, touch or overlap only slightly, and that functional can close a real gap."]}, "run_times": {"this_property": ["r²SCAN single point with band energies, 5 runs (8 atoms, 240 k-points): from 10 s (bands at 110 k-points) to 17 s (bands at 773 k-points) on 16 vCPUs (AMD EPYC), summing to 60 s.", "BoltzTraP2, band interpolation and Boltzmann transport, 3 runs (8 atoms): from 2 s (4 bands, 288 irreducible k-points) to 5 s (5 bands, 773 irreducible k-points) on 4 vCPUs (Intel Xeon), summing to 10 s.", "Together these used 17 vCPU-minutes."]}}